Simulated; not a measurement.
{"formula": "TlAc3O3", "space_group": "C2/m", "property": "relaxed structure and formation energy", "method": {"name": "r²SCAN+rVV10", "program": "our DFT code", "known_error": "On compounds with a large volume per atom in our tests, it missed measured formation enthalpies by 0.06 eV per atom and volumes by 1.7% on average."}, "notes": ["A learned potential took the relaxation's first steps, and DFT finished it. No distortion of lower symmetry was looked for, except any that an order of spins or orbitals brings, so the crystal may be unstable against one.", "The values with spin–orbit coupling rest on a further run, with no atom moved. All the others leave it out. In our tests on six compounds, our DFT code and VASP differed by 0.01 eV per atom on average in the coupling's effect on the formation energy.", "The hull is built from a list of measured and predicted phases of these elements, in the same method. Most of those were relaxed by a learned potential and then loosely by DFT, which in a few left the potential's cell as it was.", "Without spin–orbit coupling, which lowers free atoms of Tl, Pb, Bi and Po, the cohesive energy is too high.", "A label such as Ac1 counts that element's sites, in the structure's order.", "The formation energy is relative to hcp Tl, fcc Ac and O₂ molecules.", "Our list of phases has no other structure of this formula, so none was compared.", "Actinium has no stable isotope, so this crystal is radioactive."], "structure": {"cell": {"a": 15.298, "b": 4.162, "c": 12.982, "beta": 122.48}, "sites": [["Tl", "4i", 0.1011, 0, 0.1541], ["Ac", "4i", 0.1544, 0, 0.7003], ["Ac", "4i", 0.3753, 0, 0.6054], ["Ac", "4i", 0.3765, 0, 0.0636], ["O", "4i", 0.1756, 0, 0.517], ["O", "4i", 0.1925, 0, 0.9045], ["O", "4i", 0.4365, 0, 0.3112]], "relaxed_in": "r²SCAN+rVV10", "before_relaxation": {"source": "a calculated one from the Alexandria database", "space_group": "C2/m", "cell": {"a": 15.273, "b": 4.205, "c": 13.081, "beta": 121.78}, "sites": [["Tl", "4i", 0.1034, 0, 0.1574], ["Ac", "4i", 0.1549, 0, 0.7017], ["Ac", "4i", 0.3753, 0, 0.6022], ["Ac", "4i", 0.3762, 0, 0.0632], ["O", "4i", 0.175, 0, 0.5174], ["O", "4i", 0.1925, 0, 0.9054], ["O", "4i", 0.4356, 0, 0.3099]]}}, "values": {"formation_energy_eV_per_atom": -2.75, "energy_above_hull_meV_per_atom": 17, "cohesive_energy_eV_per_atom": 5.95, "band_gap_eV": 0.0, "states_at_fermi_level_per_eV_per_atom": null, "unenhanced_sommerfeld_coefficient_mJ_per_K2_per_mol_of_atoms": null, "density_g_per_cm3": 8.89, "volume_Å3_per_atom": 24.9, "magnetic_order": "none", "formation_energy_with_spin_orbit_eV_per_atom": -2.769, "band_gap_with_spin_orbit_eV": 0.0, "states_at_fermi_level_with_spin_orbit_per_eV_per_atom": null, "dimensions_of_bonding": 3, "is_polar": false, "nearest_neighbours_Å": {"Ac–O": 2.39, "Tl–Tl": 3.5}, "neighbours": {"Tl": "1 Tl at 3.50 Å and 8 Ac at 3.61 to 3.78 Å", "Ac1": "4 O (1 at 2.39, 2 at 2.46 and 1 at 2.57 Å) and 2 Tl at 3.78 Å [AcO₄, with angles of 82, 107, 115 and 162°]", "Ac2": "4 O (1 at 2.47, 2 at 2.48 and 1 at 2.62 Å), 2 Tl at 3.61 Å and 3 Ac (2 at 3.90 and 1 at 3.92 Å)", "Ac3": "4 O (1 at 2.44, 2 at 2.47 and 1 at 2.83 Å), 4 Tl (2 at 3.63 and 2 at 3.67 Å) and 5 Ac (2 at 3.90, 1 at 3.92 and 2 at 3.94 Å)", "O1": "4 Ac (2 at 2.48, 1 at 2.57 and 1 at 2.62 Å)", "O2": "4 Ac (1 at 2.39, 1 at 2.44 and 2 at 2.47 Å)", "O3": "4 Ac (2 at 2.46, 1 at 2.47 and 1 at 2.83 Å)"}, "lowest_mixture_of_other_formulas": [{"formula": "Ac2O3", "space_group": "P-3m1", "share_of_atoms": 0.51, "formation_energy_eV_per_atom": -3.659, "structure_is_from": "the Materials Project"}, {"formula": "TlAc2O2", "space_group": "I4/mmm", "share_of_atoms": 0.306, "formation_energy_eV_per_atom": -2.645, "structure_is_by_analogy": true}, {"formula": "Ac5Tl4", "space_group": "Pnma", "share_of_atoms": 0.184, "formation_energy_eV_per_atom": -0.489, "structure_is_by_analogy": true}], "energy_above_that_mixture_meV_per_atom": 17}, "notes_on_the_results": {"notes": ["Through their 4 O, Ac1 and Ac2 each share edges with 2 Ac, and corners with 8 Ac (Ac–O–Ac 95 to 121°). Through its 4 O, Ac3 shares edges with 4 Ac, and corners with 4 Ac (Ac–O–Ac 95 to 115°). That count leaves out Tl.", "No lower state came from starting with parallel or opposed spins.", "Its electrons could fill whole bands, but these overlap the next by at least 1.20 eV.", "No value is given for the states at the Fermi level or the Sommerfeld coefficient, since the states vary too steeply with energy there for an average to describe them."]}, "run_times": {"relaxation_and_ground_state": ["The learned potential PET-MAD, first guess at the structure, which DFT may not use (14 atoms): 11 s on 4 vCPUs (AMD EPYC).", "Our DFT code, r²SCAN+rVV10 single point, 14 runs: from 8 s (14 atoms, 108 k-points, light settings) to 4.0 min (28 atoms, 72 k-points, spin-polarised, light settings) on 16 vCPUs, summing to 15 min.", "Our DFT code, r²SCAN+rVV10 relaxation, 2 runs (14 atoms): 1.9 min (108 k-points, 13 steps) and 1.9 min (288 k-points, 5 steps) on 16 vCPUs.", "Our DFT code, r²SCAN+rVV10 single point with band energies (14 atoms, 135 k-points, bands at 203 k-points): 49 s on 16 vCPUs (Intel Xeon).", "Our DFT code, r²SCAN+rVV10 single point with density of states (14 atoms, 81 k-points, 648-point k-mesh for the density of states): 22 s on 16 vCPUs (AMD EPYC).", "Our DFT code, r²SCAN+rVV10+SOC single point with density of states (14 atoms, 81 k-points, 648-point k-mesh for the density of states): 8.7 min on 16 vCPUs (Intel Xeon).", "Together these used 7.6 vCPU-hours."]}}